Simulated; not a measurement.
{"formula": "Hf3Co2RhGa3", "space_group": "P-62m", "property": "orbital make-up of the electronic states", "method": {"name": "r²SCAN, with Löwdin's projections of the states", "program": "our DFT code", "known_error": "In our tests on 61 crystals, our DFT code and VASP agreed within 0.05 eV on a centre and 1 point on a share nine times in ten, but another choice of orbitals often changes a share by 10 to 60% of itself, and typically moves a centre by 0.1 eV, or by 0.3 for an early metal's d and 0.7 for a metal's p."}, "notes": ["Our DFT code projects the states on free atoms' orbitals, made orthogonal by Löwdin's method, and our own script averages over energy, so counts and shares are approximate.", "A shell's centre is the mean energy of the middle 80% of its filled states, over all its element's atoms, and its marks are the means around their 10% and 90% points. Its count includes its share of the bonds, so a formally empty shell has one too.", "Energies are from the Fermi level, and states are counted down to −12 eV, or −17 for Hf 5d, Ga 4s and Ga 4p. A shell may have gaps between its marks, so its centre is a mean and needn't be a level. Weight in a distant band can pull a mark far out, and the centre too.", "Densities of states are of both spins, and are converged to about 5%, except beside narrow peaks and in dips. Those at the Fermi level are averaged over about 0.1 eV, so beside a steep edge they take in its tail.", "The rest of the states lies in shells that aren't named, such as most elements' outer s, or in no orbital, as between the atoms. Most metals' empty p shells aren't projected on, so their neighbours' counts and shares take in part of that weight.", "These states are calculated without spin–orbit coupling, which would split Hf 5d.", "The remaining notes are on the crystal's structure and ground state.", "r²SCAN puts the magnetic metals Cr, Fe and Co too low in energy beside many of their compounds, so one that has been made can seem unstable, most of all where that element is among its competing phases.", "r²SCAN can give a metal moments that are too large, or that the real one lacks, and can choose the wrong order."], "structure": {"cell": {"a": 7.038, "c": 3.276}, "sites": [["Hf", "3f", 0.3992, 0, 0], ["Co", "2d", "1/3", "2/3", 0.5], ["Rh", "1a", 0, 0, 0], ["Ga", "3g", 0.722, 0, 0.5]], "relaxed_in": "r²SCAN", "starting_structure": "a calculated one from the Open Quantum Materials Database"}, "values": {"filled_shells": {"Hf 5d": {"electrons_per_atom": 3.1, "centre_eV": -2.48, "lower_mark_eV": -6.0, "upper_mark_eV": -0.5}, "Co 3d": {"electrons_per_atom": 7.8, "centre_eV": -1.95, "lower_mark_eV": -3.2, "upper_mark_eV": -0.8}, "Rh 4d": {"electrons_per_atom": 8.3, "centre_eV": -2.93, "lower_mark_eV": -4.9, "upper_mark_eV": -1.3}, "Ga 4s": {"electrons_per_atom": 1.1, "centre_eV": -7.14, "lower_mark_eV": -9.0, "upper_mark_eV": -3.1}, "Ga 4p": {"electrons_per_atom": 2.4, "centre_eV": -3.07, "lower_mark_eV": -6.4, "upper_mark_eV": -0.5}}, "states_at_the_fermi_level_per_eV_per_atom": 0.65, "mean_states_per_eV_per_atom_in_ranges_from_the_fermi_level": {"−1.5 to 0 eV": 0.85, "−0.3 to 0 eV": 0.61, "0 to 0.3 eV": 0.53, "0 to 1.5 eV": 0.41}, "shares_at_the_fermi_level_percent": {"Hf 5d": 31, "Ga 4p": 26, "Co 3d": 21, "Rh 4d": 14, "Ga 4s": 1, "the rest": 7}, "states_at_the_fermi_level_per_eV_per_atom_of_its_element": {"Hf 5d": 0.6, "Co 3d": 0.61, "Rh 4d": 0.82, "Ga 4s": 0.021, "Ga 4p": 0.5}}, "ground_state": {"method": "r²SCAN", "program": "our DFT code", "energy_above_hull_meV_per_atom": 5, "magnetic_order": "antiferromagnetic"}, "notes_on_the_results": {"notes": ["Within 1.5 eV of the Fermi level the density of states, per eV and atom and averaged over about 0.1 eV, is highest (1.69) at −1.40 eV. Within 1.5 eV of the Fermi level it is lowest (0.20) at +0.50 eV."]}, "run_times": {"this_property": ["Our DFT code, r²SCAN single point with density of states (9 atoms, 396 k-points, 2,420-point k-mesh for the density of states, spin-polarised): 94 s on 16 vCPUs (AMD EPYC)."]}}